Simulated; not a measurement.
{"formula": "Zr2AgAl", "space_group": "I4/mmm", "property": "plasma frequency and Fermi velocity", "method": {"name": "r²SCAN", "program": "The DFT code and BoltzTraP2 26.3.1", "known_error": "In our tests on 28 metals, its plasma frequencies missed the measured ones by 13% in the median and were mostly too high, most of all in the magnets Fe and FeSn, at 1.7 and 2.6 times the measured."}, "notes": ["BoltzTraP2 interpolated the bands from 288 irreducible k-points. The sums over the Fermi surface are at 300 K, without spin–orbit coupling. The plasma frequency is Drude's, unscreened. All electrons are taken to have one mean free path λ, which isn't calculated. Correlations that make electrons heavier are left out."], "values": {"plasma_frequency_eV": 4.66, "rms_fermi_velocity_1e5_m_per_s": 4.59, "resistivity_times_mean_free_path_1e-16_ohm_m2": 11.1, "lowest_plasma_frequency_eV": 3.92, "highest_plasma_frequency_eV": 4.99, "resistivity_times_mean_free_path_along_best_axis_1e-16_ohm_m2": 9.51, "resistivity_times_mean_free_path_along_worst_axis_1e-16_ohm_m2": 17.0}, "structure": {"cell": {"a": 4.379, "c": 8.167}, "sites": [["Zr", "4d", 0, 0.5, 0.25], ["Ag", "2a", 0, 0, 0], ["Al", "2b", 0, 0, 0.5]], "relaxed_in": "r²SCAN", "starting_structure": "a calculated one from the Alexandria database"}, "ground_state": {"method": "r²SCAN", "program": "dft", "energy_above_hull_meV_per_atom": 102, "magnetic_order": "none"}, "notes_on_the_results": {"notes": ["The plasma frequency is 4.99 eV in the ab plane and 3.92 along c, with a root mean square of 4.66. On their own k-mesh, these sums have 0.77 states per eV and atom at the Fermi level.", "The resistivity times λ is 9.51 × 10⁻¹⁶ Ω m² in the ab plane and 17.0 along c, with a harmonic mean of 11.1."]}, "run_times": {"this_property": ["r²SCAN single point with band energies, 3 runs (4 atoms, 600 k-points): from 8 s (bands at 100 k-points) to 15 s (bands at 288 k-points) on 4 vCPUs (Intel Xeon), summing to 34 s.", "BoltzTraP2, band interpolation and Boltzmann transport, 2 runs (4 atoms, 5 bands): 9 s (100 irreducible k-points) and 9 s (288 irreducible k-points) on 4 vCPUs (AMD EPYC).", "Together these used 3.5 vCPU-minutes."]}}